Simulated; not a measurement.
{"formula": "Rb2NpSi3O9", "space_group": "P6_3/m", "property": "effective masses", "method": {"name": "r²SCAN without spin–orbit coupling or phonons, as the bare bands' conductivity masses, averaged over each edge's carriers at 300 K", "program": "The DFT code and BoltzTraP2 26.3.1"}, "notes": ["A carrier's mass is the harmonic mean over directions.", "The distance to the next band is the least at one k-point, among the states within 0.1 eV of the edge.", "A density-of-states mass is that of one band with both spins which would hold as many carriers.", "The moments are held in their order, which a real crystal may have lost at 300 K. Another order, even of nearly the same energy, can halve or double a heavy mass.", "Values are capped at 50 mₑ. A heavier mass is only rough, and the interpolation's noise can make it far too light.", "In reality an actinide's 5f bands are much changed by spin–orbit coupling and by correlation, which are left out, so the figures for any edge that is made of them are only a rough guide.", "The remaining notes are on the crystal's structure and ground state.", "A partly filled 5f shell has several states in r²SCAN, and a calculation can end in one that is up to 0.1 eV per atom above the lowest, with another gap and another ranking of the magnetic orders.", "The ground state's moments on neptunium are the spins alone, without the orbital moments that spin–orbit coupling brings. The real moments on neptunium, and their order, may be quite different, or they may vanish.", "r²SCAN puts the filled 5f levels of neptunium too high and the empty ones too low, so the real gap may be much wider than r²SCAN's, as it was by 1.5 to 2 eV in our tests of three dioxides.", "With spin–orbit coupling a gap in r²SCAN is usually too narrow, so it needn't be nearer the real one than the gap without.", "r²SCAN can choose the wrong magnetic order, or give one to a crystal that really has none."], "caution": "Some of these results are doubtful; see the notes after them.", "structure": {"cell": {"a": 7.22, "c": 10.528}, "sites": [["Rb", "4f", "1/3", "2/3", 0.0573], ["Np", "2b", 0, 0, 0], ["Si", "6h", 0.3964, 0.1328, 0.25], ["O", "6h", 0.4921, 0.3933, 0.25], ["O", "12i", 0.0292, 0.7605, 0.6206]], "relaxed_in": "r²SCAN", "starting_structure": "a guess, made by putting other elements into another crystal's structure, and relaxing or resizing it with learned potentials"}, "values": {"electron_mass_mₑ": 32, "electron_masses_by_direction_mₑ": {"in the ab plane": "over 50", "along c": 11}, "electron_density_of_states_mass_mₑ": 12, "effective_density_of_conduction_states_at_300_K_per_cm3": 1e+21, "conduction_bottom_at": "Γ", "distance_to_the_next_conduction_band_of_its_spin_eV": 0.0, "distance_to_the_conduction_bottom_of_the_other_spin_eV": 0.27, "hole_mass_mₑ": 14, "hole_masses_by_direction_mₑ": {"in the ab plane": "over 50", "along c": 5.0}, "hole_density_of_states_mass_mₑ": 15, "effective_density_of_valence_states_at_300_K_per_cm3": 1.5e+21, "valence_top_at": "M", "distance_to_the_next_valence_band_of_its_spin_eV": 0.0, "distance_to_the_valence_top_of_the_other_spin_eV": 2.1}, "ground_state": {"method": "r²SCAN", "program": "dft", "energy_above_hull_meV_per_atom": 0, "magnetic_order": "ferromagnetic", "kind_of_order_is_decided_in_this_method": false}, "notes_on_the_results": {"notes": ["Electrons, whose edge lies at Γ: 680 mₑ in the ab plane and 11.2 along c, with a harmonic mean of 32.4. Their density-of-states mass, that of one band with both spins which would hold as many carriers as all their valleys do, is 11.9 mₑ. At the edge's own wavevector, the next band of its spin lies 0.07 eV higher. Among the states within 0.1 eV of the edge, that vertical distance falls to zero. The other spin's edge lies about 0.27 eV higher.", "The valence band comes within 0.02 eV of its top at Γ too.", "Holes, whose edge lies at M: 180 mₑ in the ab plane and 5.01 along c, with a harmonic mean of 14.2. Their band comes within 0.02 eV of that edge at Γ, where the gap counts as direct. Their density-of-states mass, that of one band with both spins which would hold as many carriers as all their valleys do, is 15.0 mₑ. At the edge's own wavevector, the next band of its spin lies 0.03 eV lower. Among the states within 0.1 eV of the edge, that vertical distance falls to zero. The other spin's edge lies about 2.10 eV lower.", "HSE06 puts the conduction bottom at M, so the electrons' masses may differ from these.", "The gap of these bands, 1.92 eV, is well under HSE06's, 4.00, so their edges may be other states than the real ones, or have other shapes.", "The remaining notes are on the crystal's structure and ground state.", "The magnetic order is undecided, since the lowest states are too close to rank with confidence."], "on_the_method": {"known_error": "We have no test on magnets or on bands as narrow as its electrons' and holes', whose masses depend strongly on the functional, and whose real carriers often hop as small polarons."}}, "run_times": {"this_property": ["r²SCAN single point with band energies, 6 runs (30 atoms, 90 k-points, spin-polarised): from 53 s (bands at 1 k-point) to 5.6 min (bands at 253 k-points) on 16 vCPUs, summing to 20 min.", "BoltzTraP2, band interpolation and Boltzmann transport (30 atoms, 16 bands, 371 irreducible k-points): 7 s on 4 vCPUs (AMD EPYC).", "Together these used 5.5 vCPU-hours."]}}